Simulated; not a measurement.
{"formula": "NdPO4", "space_group": "P2_1/c", "property": "electric field gradients and quadrupole couplings", "method": {"name": "r²SCAN", "program": "our DFT code", "known_error": "In our tests on 74 crystals, 83 quadrupole couplings of various elements lay typically 10% from the measured ones, and within 25% four times in five, though small ones can be far off."}, "notes": ["The gradients are for atoms at rest. Vzz is the tensor's principal value of largest size. A coupling is the size of eQVzz/h, for the isotope's tabulated quadrupole moment Q (Stone, IAEA, INDC(NDS)-0833, 2021). A site's number counts its element's sites in the structure's order.", "Any hyperfine field from the 4f moments of Nd is left out.", "The remaining notes are on the crystal's structure and ground state.", "Nd is calculated as trivalent, with its 4f electrons held in the core, so their moment and levels are left out. Its PAW file is pslibrary's, regenerated with an added f projector that was set by agreement with VASP.", "The gap in r²SCAN is usually too narrow, but the 4f levels that are left out, above all Pr's and Tb's, can really lie inside a wide gap, and make the real one narrower still."], "caution": "The crystal's structure or ground state is in some doubt; see the notes after the results.", "structure": {"cell": {"a": 6.413, "b": 6.984, "c": 8.152, "beta": 126.19}, "sites": [["Nd", "4e", 0.183, 0.1575, 0.2822], ["P", "4e", 0.3097, 0.6622, 0.1969], ["O", "4e", 0.1179, 0.6674, 0.6185], ["O", "4e", 0.1913, 0.5051, 0.2506], ["O", "4e", 0.3359, 0.6044, 0.0275], ["O", "4e", 0.4132, 0.2122, 0.1248]], "relaxed_in": "r²SCAN", "starting_structure": "a measured one from the Crystallography Open Database"}, "values": {"sites": {"Nd": {"Vzz_1e21_V_per_m2": null}, "P": {"Vzz_1e21_V_per_m2": -1.03, "asymmetry": 0.47}, "O1": {"Vzz_1e21_V_per_m2": 7.64, "asymmetry": 0.17, "Vzz_axis": "towards a neighbouring P", "isotope": "17O", "quadrupole_coupling_size_MHz": 4.73, "highest_NQR_line_MHz": 1.41}, "O2": {"Vzz_1e21_V_per_m2": 8.3, "asymmetry": 0.28, "Vzz_axis": "towards a neighbouring P", "isotope": "17O", "quadrupole_coupling_size_MHz": 5.14, "highest_NQR_line_MHz": 1.52}, "O3": {"Vzz_1e21_V_per_m2": 7.73, "asymmetry": 0.2, "Vzz_axis": "towards a neighbouring P", "isotope": "17O", "quadrupole_coupling_size_MHz": 4.78, "highest_NQR_line_MHz": 1.42}, "O4": {"Vzz_1e21_V_per_m2": 8.2, "asymmetry": 0.28, "Vzz_axis": "towards a neighbouring P", "isotope": "17O", "quadrupole_coupling_size_MHz": 5.08, "highest_NQR_line_MHz": 1.5}}}, "ground_state": {"method": "r²SCAN", "program": "our DFT code", "energy_above_hull_meV_per_atom": 0, "magnetic_order_without_4f_moments": "none"}, "notes_on_the_results": {"notes": ["In 10²¹ V/m², Vzz comes out as +10.2 (asymmetry 0.70) at Nd. That isn't given as a value, since the 4f electrons are frozen as a round shell, which leaves out their own gradient.", "By Löwdin's projections, O2's p orbital along the axis of Vzz holds 1.55 electrons, and the two across it 1.77 each on average; O3's p orbital along the axis of Vzz holds 1.56 electrons, and the two across it 1.76 each on average; O4's p orbital along the axis of Vzz holds 1.55 electrons, and the two across it 1.76 each on average. These counts move charge from anions to cations, so they compare only between sites with like neighbours, and to about 0.03 electron. In our tests such counts followed large changes of a gradient, but not always those of about 10%.", "The remaining notes are on the crystal's structure and ground state.", "Only estimates put some other structures of this formula higher, so one may still be lower. They rest partly on a stored DFT result in VASP's r²SCAN+D3, shifted by a fit to the scale of our DFT code's r²SCAN, and partly on a structure that a learned potential relaxed, and DFT didn't."]}, "run_times": {"this_property": ["Our DFT code, r²SCAN single point with electric field gradients (24 atoms, 126 k-points): 8 s on 16 vCPUs (AMD EPYC).", "Our DFT code, r²SCAN single point (24 atoms, 126 k-points): 13 s on 16 vCPUs (AMD EPYC).", "Together these used 5.6 vCPU-minutes."]}}